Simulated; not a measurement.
{"formula": "GaAl2P3", "space_group": "Cc", "property": "point defect", "of": {"defect": "O on P's site", "site": ["P", "4a", 0.3752, 0.2503, 0.6251]}, "method": {"name": "r²SCAN supercell at one k-point, searched from several starting structures in PBEsol, corrected for its size, and set against HSE06's band edges", "program": "VASP 6.6.1, with our DFT code for the band edges and the permittivity, and pydefect 0.10.1 for the correction", "known_error": "Twenty donors' levels were 0.15 eV from measured ones on average, but the seven deeper than 0.1 eV were 0.4 off and the worst 1.4; formation energies were 0.5 eV off for Schottky and Frenkel pairs, nearly all in halides, and a like calculation of neutral oxygen vacancies was 0.8 eV off."}, "notes": ["Charges from +1 to −1 were calculated, in a supercell of 48 atoms whose images lie 10.2 Å apart. There, at one mean-value k-point, away from Γ, VASP relaxed 13 defect structures with PBEsol, and then, with r²SCAN, the best at each charge that the defect held. A relaxation stops, often at its first step in the second functional, once it is predicted to gain under 4 meV more in the first or 8 meV in the second, and that gain is counted. One that runs out of steps may have up to 50 meV left. The size correction (after Kumagai and Oba) uses a static permittivity of 10.1. Of three sites it is on the one that is lowest at a charge of +1, by 0.05 and 0.37 eV in PBEsol. Its other charges were started only there, and on another site its levels may differ.", "O₂ is taken as no richer than at 1000 K and 1 bar, and all else is at 0 K.", "Only the nearest neighbours are listed, so longer bonds may be left out.", "The remaining notes are on the crystal's structure and ground state.", "The gap in r²SCAN is typically 20 to 30% too narrow, by our tests."], "caution": "Some of these results are doubtful; see the notes after them.", "structure": {"cell": {"a": 6.702, "b": 11.606, "c": 6.701, "beta": 109.48}, "sites": [["Ga", "4a", 0, 0.083, 0], ["Al", "4a", 0.0002, 0.2499, 0.5001], ["Al", "4a", 0.4996, 0.0834, 0.5], ["P", "4a", 0.3749, 0.4168, 0.1252], ["P", "4a", 0.3752, 0.2503, 0.6251], ["P", "4a", 0.3749, 0.0834, 0.125]], "relaxed_in": "r²SCAN", "starting_structure": "a calculated one from the Alexandria database"}, "values": {"host_band_gap_eV": 2.29, "stable_charges": null, "transition_levels": [{"charges": "+1/0", "above_valence_band_eV": null, "below_conduction_band_eV": null}, {"charges": "0/-1", "above_valence_band_eV": null, "below_conduction_band_eV": null}], "formation_energy_with_fermi_level_at_valence_band_top_eV": {"+1": 1.08, "0": null, "-1": 4.49}, "formation_energy_with_fermi_level_in_mid_gap_eV": null, "growth_for_these_energies": {"favours_the_defect": "most", "chemical_potentials_from_elements_at_0_K_eV": {"O": -5.22, "P": -1.05}, "in_equilibrium_with": ["elemental Ga", "solid AlP from the Materials Project", "solid GaP from the Materials Project", "solid Al₂O₃ from the Materials Project"]}, "unpaired_electrons": {"+1": 0, "0": 1, "-1": 0}}, "ground_state": {"method": "r²SCAN", "program": "our DFT code", "energy_above_hull_meV_per_atom": 3, "magnetic_order": "none"}, "notes_on_the_results": {"notes": ["Aligned by the mean electrostatic potential, HSE06's valence-band top lies 0.30 eV below r²SCAN's, and its conduction-band bottom 0.07 eV above r²SCAN's, whose gap is 1.92 eV with the supercell's settings. Unless it is said below, a deep level stays put while those edges move, so its depth changes by that edge's shift.", "The charges' crossing (+1/−1) lies 1.70 eV above the valence-band top.", "At a charge of +1, it has 3 Al at 1.93 Å, where P had 1 Ga at 2.37 Å and 3 Al at 2.37 Å (of which 1 Ga is now 3.38 Å away), and lies 0.5 Å off the site. At a charge of −1, it has 3 Al at 1.84 to 1.96 Å, where P had 1 Ga at 2.37 Å and 3 Al at 2.37 Å (of which 1 Ga is now 2.97 Å away), and lies 0.8 Å off the site, and one Al atom has moved 0.7 Å towards the defect's site. At a charge of 0 the defect has the localised electron. 45% of its orbital is on one Ga, with 10% on one O and 22% in all on three P nearby. The Ga's 3 bonds to P, of 2.30 Å, lengthen by 0.08 Å. The Ga moves 0.46 Å relative to those neighbours.", "These energies put the crystal 3 meV per atom above its competing phases of other formulas, which is within the functional's error, so it is taken as level with them, which narrows the chemical potentials' range or fixes them.", "The following capture's numbers are only for information, and aren't settled, since the energy of one of its two charges isn't. At a charge of 0 the defect can capture a hole from the valence-band top, which frees 1.46 eV. The atoms then move, by 3.8 amu^½ Å in mass-weighted distance, and give 0.56 eV to phonons, so the emission peaks at 0.90 eV. Of that relaxation, 0.06 eV is the correction for the cell's size, mostly for the ions' polarisation beyond it. The motion and its forces are only those within the cell. By the forces that set off that motion, the phonons' mean energy is 31 meV, and so the Huang–Rhys factor is 18. That makes the band 0.31 eV wide at half its height in the cold, and 0.43 eV at 300 K. The two states' parabolas cross 0.36 eV up, which is the classical barrier to capture without light. Any error in HSE06's gap passes into these energies.", "At a charge of 0 the electron is loosely trapped. In our tests such ones came out up to 1.1 eV deeper than in HSE06, so that charge's energy and levels aren't settled. That charge may be the lowest in mid-gap, so the energy there isn't settled.", "These numbers aren't settled, and are only for information. The charges that came out stable are +1, 0 and −1. With the Fermi level at the valence-band top, the formation energy came out at 2.54 eV at a charge of 0. A localised carrier's energy is from an orbital of the distorted cell without it, and moves with its band edge from r²SCAN to HSE06. Counted from the valence-band top, the runs put the level (+1/0) at 1.46 eV and the level (0/−1) at 1.95 eV. In mid-gap the formation energy came out at 2.22 eV."]}, "run_times": {"this_property": ["Our DFT code, r²SCAN single point (12 atoms, 36 k-points): 8 s on 4 vCPUs (AMD EPYC).", "Our DFT code, HSE06 single point with band energies (12 atoms, 36 k-points, bands at 2 k-points): 63 s on 16 vCPUs (AMD EPYC).", "Our DFT code, r²SCAN single point with band energies (12 atoms, 84 k-points, bands at 4 k-points): 11 s on 4 vCPUs (AMD EPYC).", "Our DFT code, r²SCAN DFPT Γ-point phonons, permittivity and Born charges with their ground state (12 atoms, 4×4×4 k-mesh, 6×6×6 k-mesh for the density and further k-points of its own for the field's response): 83 s on 16 vCPUs (AMD EPYC).", "pydefect, finite-size charge corrections, 15 runs: 2 to 3 s each on 4 vCPUs, summing to 32 s.", "Its runs, timed or not, include those on the perfect crystal, and any on an element, but not those behind its hull of competing phases."]}}